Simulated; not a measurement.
{"formula": "SrYNiSe3", "space_group": "C2/m", "property": "magnetic ground state among collinear orders", "method": {"name": "r²SCAN", "program": "dft", "known_error": "On metals of V to Ni other than oxides and halides in our tests, it told rightly whether a magnet has a net moment or is an antiferromagnet in 82 of 96, made strong magnets' net moments 14% too large on average, and gave moments to 13 of 22 that have no magnetic order. Its competing phases and elements may have used any of our builds. Put on one zero, their energies agreed within 0.13 meV per atom in nine of ten, but about one magnetic run in fifty ended in another state."}, "notes": ["The moments are spins alone, and a site's is that within a sphere whose radius is about 0.4 of its atom's shortest bond.", "A label such as Y1 counts that element's sites, in the structure's order.", "Plain r²SCAN's moments in the antiferromagnetic metals that we tested were about right where the measured ones are large, but 1 to 2 μB too high where those are about 2 μB or less. Plain r²SCAN also gives moments, small or large, to many metals that have no magnetic order.", "Without a U, r²SCAN can turn an insulating sulfide or selenide with moments into a metal, as r²SCAN did GaV₄S₈ in our tests, though most such metals had no gap in HSE06 either."], "caution": "Some of these results are doubtful; see the notes after them.", "values": {"magnetic_order": "antiferromagnetic", "kind_of_order_is_decided_in_this_method": false, "net_moment_μB_per_formula_unit": 0.0, "site_moments_μB": {"Y1": [0.03, -0.03], "Ni": [0.86, -0.86], "Se1": [0.04, -0.04]}, "list_of_orders": [{"order": "the ground state's order (spins opposed in none of the Ni–Ni pairs at 4.07 Å, half at 5.30 Å and none at 7.09 Å)", "energy_meV_per_magnetic_atom": -4.3}, {"order": "spins opposed in none of the Ni–Ni pairs at 4.07 Å, half at 5.30 Å and all at 7.09 Å", "energy_meV_per_magnetic_atom": -3.6}, {"order": "parallel spins", "energy_meV_per_magnetic_atom": 0}, {"order": "spins opposed in none of the Ni–Ni pairs at 4.07 Å, none at 5.30 Å and all at 7.09 Å", "energy_meV_per_magnetic_atom": 1.9}, {"order": "spins opposed in all of the Ni–Ni pairs at 4.07 Å, half at 5.30 Å and half at 7.09 Å", "energy_meV_per_magnetic_atom": 42}]}, "structure": {"cell": {"a": 13.58, "b": 4.07, "c": 10.569, "beta": 93.14}, "sites": [["Sr", "4i", 0.249, 0, 0.265], ["Y", "2a", 0, 0, 0], ["Y", "2c", 0, 0, 0.5], ["Ni", "4i", 0.4776, 0, 0.7538], ["Se", "4i", 0.0786, 0, 0.7534], ["Se", "4i", 0.3629, 0, 0.9208], ["Se", "4i", 0.3639, 0, 0.5656]], "relaxed_in": "r²SCAN", "starting_structure": "a calculated one from the Alexandria database"}, "ground_state": {"method": "r²SCAN", "program": "dft", "energy_above_hull_meV_per_atom": 71}, "notes_on_the_results": {"notes": ["By their coarse meshes of k-points, the list's energies can be several meV off.", "The crystal's relaxation began in space group Cmcm with 12 atoms in the primitive cell, and didn't keep that symmetry.", "The magnetic order is undecided, since the lowest states are too close to rank with confidence. One of them has a net moment of 1.0 μB per formula unit, and the values are for another. Spins are parallel out to 5.21 Å, and opposed in all of the Ni–Ni pairs at 5.43 Å and in none at 6.61 Å. The spins form (001) layers 5.2 to 5.4 Å apart, two up and two down.", "This is the lowest state found from ten collinear starts. The list's distances and energies, per Ni, are from rougher runs with fewer k-points, on the structure to which parallel spins first relaxed. With the two compared states relaxed and with the full k-points, this state lies 1.4 meV per Ni below parallel spins. The list leaves out further states, from +44 up.", "Parallel spins gain 14.8 meV per Ni by a distortion that changes the crystal's symmetry, to which an opposed order led, and the comparison allows for that."]}}